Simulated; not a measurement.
{"material": "amorphous SiO₂/largely crystalline HfO₂ with an oxide layer of Tb", "family": "dipole layers between amorphous silica and largely crystalline hafnia", "design": {"dopant": "Tb", "codopant": null, "share": 50}, "added_cations_1e14_per_cm2": {"Tb": 7.26}, "method": "Learned potentials made this structure. NEP89 quenched the two films, and PET-MAD relaxed them, and then, with every mass set to 25 u, melted the middle of the stack at 5000 K, held it at 3200 K for 4.5 ps, cooled it to 1400 K in 9 ps and then to 100 K, and relaxed it. r²SCAN in our DFT code at 500 eV (PAW, Γ point, dipole correction) then relaxed it for up to 12 steps, towards 0.12 eV/Å. Atoms tagged 0 stayed where the potentials put them, and those tagged 2 moved as one body. The undoped stacks' and crystalline oxides' values were calculated beforehand in our DFT code, with the same PAW files. A threshold shift is the vacuum step of a blank, which is the same stack with a layer of HfO₂, less this stack's. The learned potential is poor for open 4f shells, so it melted Y in place of Tb, and only the DFT relaxation tells the two apart. There Tb is trivalent, with its 4f electrons held in the core, so their levels are left out of the gap.", "check_against_measurements": "This method missed its check: for six elements, differences between mean shifts were 0.32 V off, where 0.25 was allowed and predicting no change gives 0.44. That supports a large change's direction, and not its size. The other quantities are unchecked. No measured shift was compared for Tb.", "limits": "There is no silicon channel, gate metal or fixed charge, and the layer was put at the interface by hand. The potentials have no explicit long-range electrostatics. PET-MAD's energies favour large dipoles more than r²SCAN's do, so it probably exaggerates differences between layers. The slab's free faces can set its gap. The melt's height is fixed by an assumed volume for each oxide, which the added thickness mostly repeats.", "note": "This is one small glass. Its step scatters from glass to glass by 0.6 to 1.2 V, depending on the layer, so only the mean of many is a prediction. A state's shares are as our DFT code divides it among the atoms, and another division would give other shares.", "caution": "Some of these results are doubtful; see the notes after them.", "zero_of_the_shifts": "The blank only adds HfO₂ to HfO₂, which should shift nothing, yet its vacuum step lies 0.26 ± 0.05 V from that of the stack with no layer, for an unknown cause. So the zero of these shifts is unsure by about that much, and those from the blank were mostly more negative than the measured ones.", "threshold_shift_of_all_cells_V": {"mean": -0.387, "standard_error": 0.08, "cells": 128, "mean_from_the_stack_with_no_layer": -0.123}, "r2SCAN": {"vacuum_step_hafnia_less_silica_eV": 0.229, "slab_gap_eV": 3.705, "highest_filled_state_shares": {"O": 0.96, "Si": 0.0, "Hf": 0.04, "Tb": 0.0}, "lowest_empty_state_shares": {"O": 0.68, "Si": 0.13, "Hf": 0.1, "Tb": 0.08}, "threshold_shift_V": -2.087, "largest_force_left_eV_per_angstrom": 0.106, "dopants": {"Tb": {"effective_coordination_number": 5.9, "oxygen_bond_angstrom": 2.297, "share_of_its_oxygens_on_Si": 0.53, "share_of_its_oxygens_on_Hf": 0.59}}, "Si_O_Si_bridges": 39, "oxygens_on_one_Si": 17, "O_O_bonds": 0}, "structure_from_the_learned_potentials": {"cell_angstrom": [10.5, 10.5, 29.0], "elements": "O O Si O Si O O O O O Si Si O O O O O O O Si O O Si O O O O O Si O O O O Si O Si O Si O O Si O O O Si O O O Si O Si Si Si Si Si O O O O O O O O O Si Si Si Si O Si O Si Hf O O O Hf Hf O O O O O O Hf Hf O O O O O O O O O O O O O O O Hf Hf O O Hf Hf O O Hf Hf O O O Hf O O Hf Hf Hf O Hf O O O O O Hf O O Hf Hf O Hf O O O O Hf Hf O O Hf Hf Tb O O Tb Tb O O O Tb O Tb Tb Tb O O Tb O O O O", "tags": "00010011011110000011101100110101000001010110010010111111110011111000000011221221212122212111122122222211211112222122112211212112221121111212111211111111111111111111", "positions_angstrom": [[3.497, 2.172, 6.119], [4.709, 10.22, 8.446], [0.591, 2.062, 8.481], [7.431, 2.576, 9.103], [2.102, 1.363, 6.129], [1.678, 7.81, 5.021], [0.972, 2.092, 10.059], [9.13, 7.683, 12.859], [9.574, 1.588, 8.137], [8.626, 0.706, 10.458], [6.06, 3.381, 8.991], [9.522, 6.242, 12.159], [2.237, 8.964, 13.139], [1.025, 2.388, 5.463], [9.637, 4.157, 6.212], [4.038, 8.484, 5.673], [7.383, 0.137, 8.088], [5.687, 0.768, 6.279], [5.744, 0.291, 10.916], [5.252, 5.177, 11.252], [9.531, 6.396, 10.497], [10.448, 8.305, 8.754], [4.664, 10.062, 10.059], [5.498, 3.839, 10.402], [1.365, 6.654, 7.401], [8.922, 6.267, 7.832], [7.786, 8.034, 9.627], [2.354, 7.773, 9.675], [2.509, 8.99, 5.779], [0.915, 7.837, 15.028], [2.26, 10.498, 5.254], [1.313, 0.573, 12.226], [4.19, 7.248, 8.05], [8.236, 1.189, 8.956], [9.948, 6.637, 5.486], [6.011, 10.142, 7.42], [7.526, 5.428, 5.792], [3.863, 7.233, 9.608], [5.747, 3.474, 6.194], [3.115, 6.523, 13.916], [4.978, 2.168, 6.733], [8.468, 5.139, 12.803], [0.456, 5.725, 12.651], [4.911, 2.234, 8.376], [9.001, 5.64, 6.34], [7.07, 5.512, 15.239], [5.216, 6.1, 6.154], [1.629, 1.094, 7.677], [0.933, 2.083, 11.67], [0.963, 3.523, 7.841], [6.959, 5.978, 16.801], [9.193, 7.232, 9.148], [2.762, 10.296, 12.321], [2.44, 7.857, 14.4], [6.674, 7.867, 10.807], [5.015, 4.692, 12.75], [5.06, 8.325, 10.194], [1.702, 3.154, 12.574], [6.573, 4.87, 8.246], [2.074, 9.091, 7.332], [8.623, 0.257, 13.108], [3.197, 10.083, 10.748], [9.846, 2.346, 12.08], [5.74, 9.255, 14.451], [8.489, 1.396, 11.937], [6.244, 4.941, 6.639], [4.938, 7.596, 6.681], [1.471, 7.997, 8.327], [6.199, 8.6, 6.954], [1.042, 6.544, 5.802], [1.518, 5.007, 5.519], [0.704, 3.779, 6.238], [10.193, 9.289, 19.91], [0.096, 0.554, 15.293], [6.348, 6.549, 22.164], [9.848, 4.026, 21.974], [6.194, 4.294, 19.763], [8.098, 5.433, 22.456], [8.093, 9.312, 23.91], [6.374, 7.528, 16.546], [6.348, 4.024, 21.972], [7.966, 5.248, 20.243], [2.847, 6.548, 22.166], [6.531, 1.299, 14.664], [4.597, 5.434, 22.456], [1.096, 0.186, 22.442], [8.101, 6.874, 23.976], [10.456, 9.529, 17.763], [9.847, 1.305, 22.156], [8.679, 2.888, 14.826], [1.296, 7.992, 19.726], [0.944, 5.396, 20.322], [7.109, 2.123, 12.28], [4.595, 9.313, 23.914], [4.597, 6.873, 23.979], [4.877, 2.85, 19.073], [6.344, 9.277, 21.96], [4.596, 4.06, 23.925], [9.848, 6.551, 22.154], [4.595, 1.618, 23.971], [9.848, 9.28, 21.958], [6.348, 8.023, 23.546], [1.03, 3.947, 17.328], [2.876, 4.424, 18.093], [2.847, 9.274, 21.96], [8.438, 0.99, 15.281], [9.044, 1.983, 18.871], [8.743, 0.263, 19.928], [6.415, 9.732, 18.185], [1.096, 5.434, 22.455], [9.848, 8.021, 23.541], [1.098, 4.06, 23.927], [1.097, 1.617, 23.973], [9.641, 3.971, 18.333], [2.847, 8.023, 23.547], [2.846, 1.3, 22.154], [2.41, 2.258, 16.629], [5.849, 0.971, 19.04], [9.847, 2.767, 23.554], [6.347, 2.766, 23.552], [4.512, 0.077, 20.218], [2.879, 9.353, 19.805], [8.096, 4.059, 23.928], [4.645, 3.675, 15.308], [2.845, 4.024, 21.971], [4.551, 5.393, 20.305], [9.034, 7.768, 19.416], [4.595, 0.184, 22.44], [1.092, 6.872, 23.976], [6.347, 1.301, 22.158], [5.983, 0.168, 13.042], [1.192, 0.635, 16.994], [8.097, 1.618, 23.974], [2.734, 5.892, 19.533], [3.46, 7.59, 18.698], [2.64, 9.985, 17.838], [0.85, 5.964, 17.84], [1.096, 9.312, 23.913], [9.634, 5.815, 19.26], [8.097, 0.187, 22.441], [6.721, 8.699, 12.166], [6.139, 4.946, 17.771], [4.193, 3.008, 17.134], [2.847, 2.766, 23.55], [1.56, 7.924, 17.265], [1.147, 4.292, 15.393], [8.325, 1.165, 17.258], [7.227, 7.654, 14.227], [6.665, 3.631, 14.061], [1.276, 0.034, 20.305], [8.512, 9.185, 15.315], [3.186, 8.48, 15.696], [10.224, 4.003, 13.734], [4.969, 1.136, 17.215], [4.965, 9.42, 16.511], [10.284, 9.294, 13.814], [3.055, 4.433, 13.938], [6.437, 6.296, 11.115], [3.987, 5.926, 10.509], [8.178, 8.667, 17.537], [0.5, 1.973, 18.213], [7.25, 2.49, 19.58], [3.984, 0.503, 13.075], [8.421, 6.34, 17.444]]}, "structure_after_r2SCAN": {"cell_angstrom": [10.5, 10.5, 29.0], "elements": "O O Si O Si O O O O O Si Si O O O O O O O Si O O Si O O O O O Si O O O O Si O Si O Si O O Si O O O Si O O O Si O Si Si Si Si Si O O O O O O O O O Si Si Si Si O Si O Si Hf O O O Hf Hf O O O O O O Hf Hf O O O O O O O O O O O O O O O Hf Hf O O Hf Hf O O Hf Hf O O O Hf O O Hf Hf Hf O Hf O O O O O Hf O O Hf Hf O Hf O O O O Hf Hf O O Hf Hf Tb O O Tb Tb O O O Tb O Tb Tb Tb O O Tb O O O O", "tags": "00010011011110000011101100110101000001010110010010111111110011111000000011221221212122212111122122222211211112222122112211212112221121111212111211111111111111111111", "positions_angstrom": [[3.497, 2.172, 6.119], [4.709, 10.22, 8.446], [0.591, 2.062, 8.481], [7.432, 2.575, 9.086], [2.102, 1.363, 6.129], [1.678, 7.81, 5.021], [1.048, 2.07, 10.028], [9.187, 7.676, 12.71], [9.574, 1.588, 8.137], [8.697, 0.689, 10.415], [6.062, 3.376, 8.982], [9.592, 6.222, 12.055], [2.384, 8.898, 12.97], [1.025, 2.388, 5.463], [9.637, 4.157, 6.212], [4.038, 8.484, 5.673], [7.383, 0.137, 8.088], [5.687, 0.768, 6.279], [5.832, 0.308, 10.88], [5.317, 5.21, 11.207], [9.558, 6.352, 10.404], [10.448, 8.305, 8.754], [4.732, 10.085, 10.052], [5.474, 3.852, 10.367], [1.365, 6.654, 7.401], [8.922, 6.267, 7.832], [7.819, 8.071, 9.583], [2.365, 7.792, 9.668], [2.509, 8.99, 5.779], [1.055, 7.809, 14.85], [2.26, 10.498, 5.254], [1.4, 0.545, 12.191], [4.19, 7.248, 8.05], [8.236, 1.189, 8.956], [9.948, 6.637, 5.486], [6.011, 10.142, 7.42], [7.526, 5.428, 5.792], [3.879, 7.26, 9.614], [5.747, 3.474, 6.194], [3.2, 6.42, 13.713], [4.978, 2.168, 6.733], [8.586, 5.079, 12.671], [0.551, 5.778, 12.518], [4.911, 2.234, 8.376], [9.001, 5.64, 6.34], [7.378, 5.564, 15.077], [5.216, 6.1, 6.154], [1.629, 1.094, 7.677], [1.035, 2.056, 11.636], [0.963, 3.523, 7.841], [7.287, 5.974, 16.647], [9.199, 7.243, 9.122], [2.865, 10.296, 12.279], [2.575, 7.772, 14.214], [6.716, 7.886, 10.764], [5.185, 4.728, 12.704], [5.095, 8.346, 10.171], [1.842, 3.125, 12.503], [6.573, 4.87, 8.246], [2.074, 9.091, 7.332], [8.696, 0.247, 13.011], [3.262, 10.13, 10.7], [9.962, 2.33, 12.038], [5.909, 9.319, 14.458], [8.591, 1.411, 11.876], [6.244, 4.941, 6.639], [4.938, 7.596, 6.681], [1.471, 7.997, 8.327], [6.199, 8.6, 6.954], [1.042, 6.544, 5.802], [1.518, 5.007, 5.519], [0.704, 3.779, 6.238], [10.55, 9.366, 19.672], [0.305, 0.588, 15.065], [6.706, 6.655, 21.898], [10.206, 4.132, 21.708], [6.542, 4.344, 19.566], [8.456, 5.539, 22.19], [8.452, 9.419, 23.644], [6.643, 7.504, 16.454], [6.706, 4.13, 21.706], [8.294, 5.346, 20.006], [3.206, 6.654, 21.899], [6.73, 1.356, 14.553], [4.955, 5.54, 22.19], [1.454, 0.292, 22.176], [8.459, 6.98, 23.71], [10.757, 9.638, 17.543], [10.205, 1.411, 21.89], [8.896, 2.894, 14.742], [1.683, 8.079, 19.491], [1.34, 5.48, 20.075], [7.241, 2.19, 12.158], [4.953, 9.42, 23.648], [4.956, 6.979, 23.713], [5.241, 2.863, 18.941], [6.703, 9.383, 21.694], [4.954, 4.166, 23.659], [10.206, 6.657, 21.888], [4.954, 1.724, 23.704], [10.206, 9.386, 21.692], [6.706, 8.129, 23.28], [1.385, 3.97, 17.193], [3.245, 4.468, 17.907], [3.206, 9.38, 21.694], [8.631, 0.998, 15.164], [9.385, 2.013, 18.686], [9.029, 0.293, 19.737], [6.699, 9.69, 18.093], [1.454, 5.54, 22.189], [10.206, 8.127, 23.275], [1.456, 4.166, 23.661], [1.455, 1.723, 23.706], [10.006, 3.996, 18.181], [3.206, 8.129, 23.281], [3.205, 1.406, 21.888], [2.76, 2.309, 16.405], [6.27, 1.002, 18.856], [10.206, 2.873, 23.288], [6.705, 2.872, 23.286], [4.852, 0.158, 19.971], [3.222, 9.474, 19.558], [8.454, 4.166, 23.662], [4.969, 3.702, 15.205], [3.204, 4.13, 21.705], [4.916, 5.515, 20.036], [9.467, 7.804, 19.184], [4.954, 0.29, 22.174], [1.451, 6.978, 23.71], [6.705, 1.407, 21.892], [6.091, 0.19, 13.035], [1.51, 0.692, 16.69], [8.455, 1.724, 23.708], [3.108, 6.01, 19.282], [3.832, 7.723, 18.378], [2.956, 10.059, 17.552], [1.191, 5.992, 17.634], [1.454, 9.418, 23.646], [10.0, 5.837, 19.081], [8.455, 0.293, 22.175], [6.749, 8.705, 12.121], [6.474, 4.9, 17.558], [4.549, 3.003, 17.017], [3.205, 2.872, 23.284], [1.782, 7.981, 17.06], [1.386, 4.308, 15.266], [8.525, 1.17, 17.141], [7.37, 7.689, 14.144], [6.907, 3.684, 13.929], [1.621, 0.136, 20.023], [8.732, 9.206, 15.174], [3.383, 8.377, 15.472], [10.423, 4.037, 13.654], [5.31, 1.124, 17.082], [5.102, 9.29, 16.567], [10.436, 9.278, 13.633], [3.285, 4.316, 13.909], [6.509, 6.307, 11.011], [4.027, 5.962, 10.514], [8.451, 8.681, 17.394], [0.794, 1.989, 17.912], [7.64, 2.584, 19.375], [4.065, 0.506, 13.057], [8.748, 6.346, 17.268]]}, "notes_on_the_results": {"known_limit": "Where our DFT code holds a lanthanide's 4f shell in the core, it uses pslibrary's PAW files with an added f projector. That projector was set by agreement with VASP, so a repeat in VASP isn't wholly independent. "}, "run_times": ["melt and quench of 2 cells with the learned potential PET-MAD, 64 runs (164 atoms): 2,140 to 5,360 s each on 4 vCPUs (AMD EPYC, Intel Xeon).", "r²SCAN relaxation in our DFT code, 128 runs (164 atoms): 125 to 1,209 s each on 16 vCPUs (AMD EPYC, Intel Xeon).", "HSE06 single point in our DFT code, 4 runs (164 atoms): 485 to 1,834 s each on 16 vCPUs (AMD EPYC, Intel Xeon)."]}